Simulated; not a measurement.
{"formula": "Ru5Al6Ge", "space_group": "Immm", "property": "Mössbauer parameters", "of": {"nucleus": "99Ru"}, "method": {"name": "r²SCAN", "program": "dft", "known_error": "In our tests its isomer shifts missed 11 measured ones by 0.06 mm/s on average, of a range of 1.9."}, "notes": ["The parameters are for atoms at rest. Velocities are for the γ ray of 89.4 keV. The coupling is eQVzz, for the excited level's tabulated quadrupole moment Q of +231 mb (Stone, IAEA, INDC(NDS)-0833, 2021). A site's number counts its element's sites in the structure's order.", "The isomer shift is against Ru metal, from the density at the nucleus by a straight line that is fitted to the measured shifts of 11 sites. Four of those are complex ions, which we calculated in salts of our own choice. We haven't compared this nucleus's calculated couplings with measured ones."], "values": {"sites": {"Ru1": {"isomer_shift_mm_per_s": -0.32, "quadrupole_coupling_mm_per_s": 0.82, "Vzz_1e21_V_per_m2": 10.6, "asymmetry": 0.01, "Vzz_axis": "along b"}, "Ru2": {"isomer_shift_mm_per_s": -0.53, "quadrupole_coupling_mm_per_s": 0.34, "Vzz_1e21_V_per_m2": 4.33, "asymmetry": 0.6, "Vzz_axis": "along c"}, "Ru3": {"isomer_shift_mm_per_s": -0.44, "quadrupole_coupling_mm_per_s": 0.18, "Vzz_1e21_V_per_m2": 2.3, "asymmetry": 0.19, "Vzz_axis": "along b"}}, "mean_isomer_shift_mm_per_s": -0.45}, "structure": {"cell": {"a": 4.215, "b": 6.208, "c": 12.403}, "sites": [["Ru", "2a", 0, 0, 0], ["Ru", "4i", 0, 0, 0.3517], ["Ru", "4j", 0.5, 0, 0.1719], ["Al", "4h", 0, 0.2848, 0.5], ["Al", "8l", 0, 0.232, 0.1744], ["Ge", "2d", 0.5, 0, 0.5]], "relaxed_in": "r²SCAN", "starting_structure": "a calculated one from the Alexandria database"}, "ground_state": {"method": "r²SCAN", "program": "dft", "energy_above_hull_meV_per_atom": 62, "magnetic_order": "none"}, "notes_on_the_results": {"notes": ["By Löwdin's projections, Ru1's d orbitals hold 7.72 electrons, and dxy + dx²−y² − (dxz + dyz)/2 − dz² is −0.15, with z along the axis of Vzz; Ru2's d orbitals hold 7.64 electrons, and dxy + dx²−y² − (dxz + dyz)/2 − dz² is 0.00, with z along the axis of Vzz; Ru3's d orbitals hold 7.70 electrons, and dxy + dx²−y² − (dxz + dyz)/2 − dz² is 0.00, with z along the axis of Vzz. These counts move charge from anions to cations, so they compare only between sites with like neighbours, and to about 0.03 electron. A positive imbalance makes Vzz more positive, but uneven p orbitals, which aren't counted, often outweigh it."]}, "run_times": {"this_property": ["r²SCAN single point with electric field gradients (12 atoms, 1,125 k-points): 11 s on 16 vCPUs (AMD EPYC).", "r²SCAN single point with electric field gradients (12 atoms, 540 k-points): 18 s on 4 vCPUs (AMD EPYC).", "r²SCAN single point (12 atoms, 540 k-points): 26 s on 4 vCPUs (AMD EPYC).", "Together these used 5.9 vCPU-minutes."]}}